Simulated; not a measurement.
{"formula": "MgTiIrAl", "space_group": "F-43m", "property": "Raman spectrum", "method": {"name": "harmonic modes at Γ, from force constants, Born charges and Raman tensors by perturbation theory in r²SCAN, with Placzek's formula for a powder's areas at 532 nm and 300 K, off resonance", "program": "The DFT code, with our own scripts for the modes, their symmetries and their areas", "known_error": "In our tests on 40 insulators, half of 110 measured Raman lines were met within 1.4%, and nine in ten within 7%; the line of largest area was the one that is measured strongest in 8 of 10 crystals (whose spectra we took from memory), and no efficiency was set against a measured one."}, "notes": ["Strongest means of largest area. Widths aren't calculated, and a narrow line may stand taller.", "Polar modes are given at their transverse frequencies, with only the Raman area that is scattered within about 15 cm⁻¹ of those. Their longitudinal and oblique waves scatter at other frequencies, and are left out of the lines, the total and the shares.", "Stability away from Γ wasn't calculated.", "The values leave out spin–orbit coupling.", "The remaining notes are on the crystal's structure and ground state.", "In an intermetallic compound, boride, carbide or silicide of a transition metal, the gap in r²SCAN can be too wide as well as too narrow."], "caution": "Some of these results are doubtful; see the notes after them.", "values": {"lines_allowed_by_symmetry": 3, "strongest_line_cm-1": 280, "strongest_line_percent_of_area": 86, "strongest_line_efficiency_1e-9_per_cm_per_sr": 6500, "total_efficiency_1e-9_per_cm_per_sr": 7500, "lines": [{"frequency_cm-1": 174, "symmetry": "T2", "area_percent_of_strongest": "<1", "kinetic_energy_and_motion": "Ir 33%, Mg 28%, Ti 26%"}, {"frequency_cm-1": 280, "symmetry": "T2", "area_percent_of_strongest": 100, "kinetic_energy_and_motion": "Ti 48%, Al 48%"}, {"frequency_cm-1": 373, "symmetry": "T2", "area_percent_of_strongest": 16, "kinetic_energy_and_motion": "Mg 60%, Al 29%"}], "optical_modes_by_where_symmetry_allows_them": {"Raman and infrared": "3T2"}, "mean_electronic_permittivity": 18.96}, "structure": {"cell": {"a": 6.215}, "sites": [["Mg", "4a", 0, 0, 0], ["Ti", "4c", 0.25, 0.25, 0.25], ["Ir", "4b", 0.5, 0.5, 0.5], ["Al", "4d", 0.75, 0.75, 0.75]], "relaxed_in": "r²SCAN", "starting_structure": "a calculated one from the Open Quantum Materials Database"}, "ground_state": {"method": "r²SCAN", "program": "dft", "energy_above_hull_meV_per_atom": 7, "magnetic_order": "none"}, "notes_on_the_results": {"notes": ["With a least direct gap of only 1.48 eV in r²SCAN, the Raman strengths are rough, and in our test a gap of 1.2 eV gave ZnO the wrong strongest line. They grow fast as a gap narrows, so any error in the gap shows in them, and a laser of 2.33 eV that is near the real gap, or above it, gives other strengths, by resonance."]}, "run_times": {"this_property": ["r²SCAN DFPT Γ-point phonons, permittivity and Born charges with their ground state (4 atoms, 7×7×7 k-mesh, further k-points of its own for the field's response): 17 s on 4 vCPUs (Intel Xeon).", "r²SCAN DFPT Raman tensors and χ⁽²⁾ with their ground state (4 atoms, 6×6×6 k-mesh, further k-points of its own for the field's response): 16 s on 16 vCPUs (AMD EPYC).", "Together these used 5.4 vCPU-minutes."]}}